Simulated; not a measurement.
{"formula": "ZrV2Ni4As4", "space_group": "Pm", "property": "magnetic ground state among collinear orders", "method": {"name": "r²SCAN", "program": "dft", "known_error": "On metals of V to Ni other than oxides and halides in our tests, it told rightly whether a magnet has a net moment or is an antiferromagnet in 82 of 96, made strong magnets' net moments 14% too large on average, and gave moments to 13 of 22 that have no magnetic order. Its competing phases and elements may have used any of our builds. Put on one zero, their energies agreed within 0.13 meV per atom in nine of ten, but about one magnetic run in fifty ended in another state."}, "notes": ["The moments are spins alone, and a site's is that within a sphere whose radius is about 0.4 of its atom's shortest bond.", "A label such as V1 counts that element's sites, in the structure's order.", "Plain r²SCAN's moments in the antiferromagnetic metals that we tested were about right where the measured ones are large, but 1 to 2 μB too high where those are about 2 μB or less. Plain r²SCAN also gives moments, small or large, to many metals that have no magnetic order."], "caution": "Some of these results are doubtful; see the notes after them.", "structure": {"cell": {"a": 6.119, "b": 3.757, "c": 7.039, "beta": 90.28}, "sites": [["Zr", "1a", 0, 0, 0], ["V", "1b", 0.0625, 0.5, 0.3719], ["V", "1b", 0.5441, 0.5, 0.4982], ["Ni", "1a", 0.3717, 0, 0.2508], ["Ni", "1a", 0.8849, 0, 0.6256], ["Ni", "1b", 0.1558, 0.5, 0.7405], ["Ni", "1b", 0.6804, 0.5, 0.1257], ["As", "1a", 0.2741, 0, 0.5772], ["As", "1a", 0.7577, 0, 0.3184], ["As", "1b", 0.3083, 0.5, 0.0625], ["As", "1b", 0.7537, 0.5, 0.7968]], "relaxed_in": "r²SCAN", "starting_structure": "a calculated one from the Open Quantum Materials Database"}, "values": {"magnetic_order": "antiferromagnetic", "kind_of_order_is_decided_in_this_method": true, "net_moment_μB_per_formula_unit": 0.0, "site_moments_μB": {"V1": [1.78, -1.78], "V2": [1.48, -1.48], "Ni3": [0.05, -0.05], "Ni4": [0.14, -0.14], "As3": [0.03, -0.03], "As4": [0.04, -0.04]}, "list_of_orders": [{"order": "the ground state's order (spins opposed in all of the V1–V2 pairs at 3.06 Å, all at 3.37 Å, all of the V1–V1 pairs at 3.73 Å and none of the V1–V2 pairs at 6.76 Å)", "energy_meV_per_magnetic_atom": -47}, {"order": "spins opposed in all of the V1–V2 pairs at 3.06 Å, all at 3.37 Å, all of the V1–V1 pairs at 3.73 Å and all of the V1–V2 pairs at 6.76 Å", "energy_meV_per_magnetic_atom": -42}, {"order": "spins opposed in all of the V1–V2 pairs at 3.06 Å, all at 3.37 Å, none of the V1–V1 pairs at 3.73 Å and all of the V1–V2 pairs at 6.76 Å", "energy_meV_per_magnetic_atom": -16.4}, {"order": "parallel spins", "energy_meV_per_magnetic_atom": 0}]}, "ground_state": {"method": "r²SCAN", "program": "dft", "energy_above_hull_meV_per_atom": 20}, "notes_on_the_results": {"notes": ["By their coarse meshes of k-points, the list's energies can be several meV off.", "Spins are opposed in all of the V1–V2 pairs at 3.07 Å and in all at 3.30 Å.", "This is the lowest state found from 17 collinear starts. The list's distances and energies, per V, are from rougher runs with fewer k-points, on the structure relaxed from parallel spins. With the two compared states relaxed and with the full k-points, this state lies 63 meV per V below parallel spins. The list leaves out further states, from −11.7 up."]}}